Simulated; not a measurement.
{"formula": "ZrNb(PO4)3", "space_group": "R3c", "property": "effective masses", "method": {"name": "r²SCAN without spin–orbit coupling or phonons, as the bare bands' conductivity masses, averaged over each edge's carriers at 300 K", "program": "The DFT code and BoltzTraP2 26.3.1"}, "notes": ["A carrier's mass is the harmonic mean over directions.", "The distance to the next band is the least at one k-point, among the states within 0.1 eV of the edge.", "Coordinates of k are in the reciprocal axes of the conventional cell.", "The remaining notes are on the crystal's structure and ground state.", "In a wide-gap oxide of Ti, V, Nb, Ta, Mo or W, the gap in r²SCAN is typically 0 to 15% below the measured edge of absorption, by our tests."], "caution": "Some of these results are doubtful; see the notes after them.", "values": {"electron_mass_mₑ": 3.6, "electron_masses_by_direction_mₑ": {"in the ab plane": 3.8, "along c": 3.2}, "electron_density_of_states_mass_mₑ": 8.1, "effective_density_of_conduction_states_at_300_K_per_cm3": 5.8e+20, "conduction_bottom_at": "zone-boundary point k = (0, 0.5, 1)", "distance_to_the_next_conduction_band_eV": 0.0, "hole_mass_mₑ": 5.7, "hole_masses_by_direction_mₑ": {"in the ab plane": 5.9, "along c": 5.3}, "hole_density_of_states_mass_mₑ": 14, "effective_density_of_valence_states_at_300_K_per_cm3": 1.3e+21, "valence_top_at": "zone-boundary point k = (0, 0.5, 1)", "distance_to_the_next_valence_band_eV": 0.0}, "structure": {"cell": {"a": 8.811, "c": 22.519}, "sites": [["Zr", "6a", 0, 0, -0.0022], ["Nb", "6a", 0, 0, 0.2159], ["P", "18b", 0.0584, 0.3805, 0.2749], ["O", "18b", 0.0201, 0.1954, 0.5537], ["O", "18b", 0.0463, 0.2002, 0.2653], ["O", "18b", 0.1418, 0.458, 0.6182], ["O", "18b", 0.1755, 0.4663, 0.3299]], "relaxed_in": "r²SCAN", "starting_structure": "a calculated one from the Materials Project"}, "ground_state": {"method": "r²SCAN", "program": "dft", "energy_above_hull_meV_per_atom": 0, "magnetic_order": "none"}, "notes_on_the_results": {"on_the_method": {"known_error": "We have no test on bands as narrow as its electrons' and holes', whose masses depend strongly on the functional, and whose real carriers often hop as small polarons."}}, "run_times": {"this_property": ["r²SCAN single point with band energies, 5 runs (34 atoms, 25 k-points): from 18 s (bands at 19 k-points) to 2.6 min (bands at 320 k-points) on 16 vCPUs (AMD EPYC), summing to 7.8 min.", "r²SCAN single point with band energies (34 atoms, 25 k-points, bands at 1 k-point): 19 s on 4 vCPUs (AMD EPYC).", "BoltzTraP2, band interpolation and Boltzmann transport (34 atoms, 14 bands, 358 irreducible k-points): 5 s on 4 vCPUs (Intel Xeon).", "Together these used 2.1 vCPU-hours."]}}